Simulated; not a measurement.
{"formula": "Sc2RuAg", "space_group": "P4/mmm", "property": "phonon-limited electrical resistivity", "method": {"name": "Harmonic phonons and their coupling to the electrons by linear response in r²SCAN, without spin–orbit coupling, and then the Boltzmann equation, whose result our own script scales to the converged plasma energy", "program": "dft", "known_error": "In our tests it gave 0.35 to 1.6 times the measured resistivities of 37 compounds, and typically 0.85 times."}, "notes": ["The mesh of phonons stands for a supercell 12 Å wide. The electrons' smearing of 0.4 eV, with which the phonons were calculated, can hide a weak charge-density wave. For the sums over the Fermi surface, the phonons and their coupling were interpolated onto a much denser mesh.", "The resistivity that is given without an axis is the inverse of the conductivity's mean over directions, the mean free path is a mean too, and the plasma energy a root mean square.", "The mean free path isn't scaled to the converged plasma energy, and its convergence with the mesh for the Fermi surface wasn't checked. With an eighth of the points on the mesh for the Fermi surface, the resistivity comes out within 1%, and the wire's differs by under 1%. The full mesh's density of states is within 3% of the converged one. The phonons' own mesh wasn't refined. At q = (0, 0, 0.5), q = (0.5, 0, 0), q = (0.5, 0, 0.5) and q = (0.5, 0.5, 0) in the reciprocal axes of the cell that is given, where a distortion would double the primitive cell, the phonons are merely interpolated, so an instability there could be missed.", "In our tests on 20 superconductors, λ in r²SCAN was typically 1.5 times the value inferred from experiment."], "structure": {"cell": {"a": 3.241, "c": 6.916}, "sites": [["Sc", "2g", 0, 0, 0.2217], ["Ru", "1c", 0.5, 0.5, 0], ["Ag", "1d", 0.5, 0.5, 0.5]], "relaxed_in": "r²SCAN", "starting_structure": "a calculated one from the Open Quantum Materials Database"}, "values": {"resistivity_300K_microohm_cm": 12, "resistivity_by_axis_300K_microohm_cm": {"a": 18, "c": 7.0}, "resistivity_rise_300K_percent_per_K": 0.36, "resistivity_77K_microohm_cm": 2.1, "resistivity_of_8nm_wire_along_best_of_three_axes_300K_microohm_cm": 12, "current_weighted_mean_free_path_300K_nm": 11, "drude_lifetime_300K_fs": 16, "electronic_thermal_conductivity_by_wiedemann_franz_300K_W_per_m_K": 63, "plasma_energy_eV": 5.1, "plasma_energy_by_axis_eV": {"a": 4.2, "c": 6.5}, "root_mean_square_fermi_speed_1e6_m_per_s": 0.6, "states_of_both_spins_at_fermi_level_per_eV_per_atom": 0.49, "electron_phonon_coupling_lambda": 0.25, "transport_electron_phonon_coupling": 0.26, "phonon_energy_below_which_half_of_the_transport_coupling_lies_meV": 11, "phonon_energy_below_which_half_of_the_resistivity_at_77K_lies_meV": 10}, "ground_state": {"method": "r²SCAN", "program": "dft", "energy_above_hull_meV_per_atom": 0, "magnetic_order": "none"}, "notes_on_the_results": {"notes": ["In μΩ cm, the resistivity is 1207 times the transport coupling, λ_tr, over the square of the plasma energy in eV, times 0.96 for how fully 300 K excites the phonons, and times 0.98 for the rest: the current favours the states that scatter least, and the bands change within kT of the Fermi level. The rise with temperature and the value at 77 K are by Ziman's formula, which at 77 K lay 10 to 80% above the full Boltzmann equation in our tests.", "The wire is a square one along c, the best of three directions at right angles, whose walls scatter every electron diffusely. Wires in other directions may differ: in our two tests on cubic metals, they gave up to 7% more in NiAl, and about twice as much in ReO₃."]}, "run_times": {"this_property": ["r²SCAN single point (4 atoms, 128 k-points): 5 s on 4 vCPUs (Intel Xeon).", "r²SCAN relaxation (4 atoms, 512 k-points, 5 steps): 11 s on 4 vCPUs (Intel Xeon).", "r²SCAN relaxation (4 atoms, 2,890 k-points, 5 steps): 10 s on 16 vCPUs (Intel Xeon).", "r²SCAN DFPT electron–phonon coupling with its ground state, Boltzmann resistivity and Eliashberg equations (4 atoms, 486 k-points, 18-point q-mesh, 9,216-point fine k- and q-mesh): 37 min on 16 vCPUs (Intel Xeon).", "Together these used 9.9 vCPU-hours."]}}